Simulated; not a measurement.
{"formula": "Li2Co(CO3)2·4H2O", "space_group": "C2/c", "property": "magnetic ground state among collinear orders", "method": {"name": "r²SCAN+U+rVV10 (U = 2.3 eV on Co)", "program": "dft", "known_error": "On oxides and halides with a U in our tests, it told rightly whether a magnet has a net moment or is an antiferromagnet in 158 of 184, missed measured ordered moments by 0.3 μB on average, and gave an order to 10 of 11 that really have none. Its competing phases and elements may have used any of our builds. Put on one zero, their energies agreed within 0.13 meV per atom in nine of ten, but about one magnetic run in fifty ended in another state."}, "notes": ["The moments are spins alone, and a site's is that within a sphere whose radius is about 0.4 of its atom's shortest bond.", "In our tests on oxides, the gap in r²SCAN with a U missed measured ones by 0.5 eV on average, and was about as often too wide as too narrow."], "caution": "Some of these results are doubtful; see the notes after them.", "structure": {"cell": {"a": 8.457, "b": 6.553, "c": 14.097, "beta": 103.74}, "sites": [["Li", "8f", 0.0752, 0.1722, 0.4568], ["Co", "4e", 0, 0.447, 0.25], ["H", "8f", 0.0588, 0.1848, 0.8874], ["H", "8f", 0.1267, 0.1661, 0.6319], ["H", "8f", 0.1603, 0.4693, 0.0509], ["H", "8f", 0.1938, 0.4597, 0.9459], ["C", "8f", 0.2146, 0.2332, 0.2021], ["O", "8f", 0.0257, 0.1165, 0.5876], ["O", "8f", 0.0991, 0.3271, 0.1401], ["O", "8f", 0.1668, 0.3478, 0.8273], ["O", "8f", 0.2, 0.451, 0.5022], ["O", "8f", 0.2055, 0.229, 0.2908]], "relaxed_in": "r²SCAN+U+rVV10 (U = 2.3 eV on Co)", "starting_structure": "a calculated one from the Materials Project"}, "values": {"magnetic_order": "antiferromagnetic", "kind_of_order_is_decided_in_this_method": true, "net_moment_μB_per_formula_unit": 0.0, "site_moments_μB": {"Co": [2.6, -2.6]}, "list_of_orders": [{"order": "the ground state's order (spins opposed in all of the Co–Co pairs at 5.35 Å and half at 7.08 Å)", "energy_meV_per_magnetic_atom": -3.4}, {"order": "spins opposed in all of the Co–Co pairs at 5.35 Å and none at 7.08 Å", "energy_meV_per_magnetic_atom": -3.4}, {"order": "spins opposed in all of the Co–Co pairs at 5.35 Å and all at 7.08 Å", "energy_meV_per_magnetic_atom": -3.4}, {"order": "spins opposed in half of the Co–Co pairs at 5.35 Å and half at 7.08 Å", "energy_meV_per_magnetic_atom": -1.7}, {"order": "parallel spins", "energy_meV_per_magnetic_atom": 0}]}, "ground_state": {"method": "r²SCAN+U+rVV10", "program": "dft", "energy_above_hull_meV_per_atom": 9}, "notes_on_the_results": {"notes": ["By their coarse meshes of k-points, the list's energies can be several meV off.", "Spins are opposed in all of the Co–Co pairs at 5.35 Å and in none at 6.55 Å.", "This is the lowest state found from ten collinear starts. The list's distances and energies, per Co, are from rougher runs with fewer k-points, on the structure relaxed from parallel spins. With the full k-points, and relaxed only where that promised a gain, this state lies 3.4 meV per Co below parallel spins. Relaxing this order promised next to no gain, so its structure is the one to which the parallel start relaxed. The list leaves out further states, from −1.7 up.", "The electrons with a U may settle in several states, and this is the lowest that a search found in this cell."]}}